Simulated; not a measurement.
{"formula": "Ag2AuGeSe4", "space_group": "I-4", "property": "plasma frequency and Fermi velocity", "method": {"name": "r²SCAN+rVV10", "program": "The DFT code and BoltzTraP2 26.3.1", "known_error": "In our tests on 28 metals, its plasma frequencies missed the measured ones by 13% in the median and were mostly too high, most of all in the magnets Fe and FeSn, at 1.7 and 2.6 times the measured."}, "notes": ["BoltzTraP2 interpolated the bands from 150 irreducible k-points. The sums over the Fermi surface are at 300 K, without spin–orbit coupling. The plasma frequency is Drude's, unscreened. All electrons are taken to have one mean free path λ, which isn't calculated. Correlations that make electrons heavier are left out."], "values": {"plasma_frequency_eV": 2.58, "rms_fermi_velocity_1e5_m_per_s": 2.81, "resistivity_times_mean_free_path_1e-16_ohm_m2": 23.5, "lowest_plasma_frequency_eV": 2.46, "highest_plasma_frequency_eV": 2.63, "resistivity_times_mean_free_path_along_best_axis_1e-16_ohm_m2": 21.1, "resistivity_times_mean_free_path_along_worst_axis_1e-16_ohm_m2": 30.4}, "structure": {"cell": {"a": 5.883, "c": 11.592}, "sites": [["Ag", "2a", 0, 0, 0], ["Ag", "2c", 0, 0.5, 0.25], ["Au", "2b", 0, 0, 0.5], ["Ge", "2d", 0, 0.5, 0.75], ["Se", "8g", 0.231, 0.2638, 0.6302]], "relaxed_in": "r²SCAN+rVV10", "starting_structure": "a calculated one from the Alexandria database"}, "ground_state": {"method": "r²SCAN+rVV10", "program": "dft", "energy_above_hull_meV_per_atom": 92, "magnetic_order": "none"}, "notes_on_the_results": {"notes": ["The plasma frequency is 2.63 eV in the ab plane and 2.46 along c, with a root mean square of 2.58. On their own k-mesh, these sums have 0.81 states per eV and atom at the Fermi level.", "The resistivity times λ is 21.1 × 10⁻¹⁶ Ω m² in the ab plane and 30.4 along c, with a harmonic mean of 23.5."]}, "run_times": {"this_property": ["r²SCAN+rVV10 single point with band energies, 3 runs (8 atoms, 245 k-points): from 10 s (bands at 67 k-points) to 27 s (bands at 320 k-points) on 16 vCPUs (AMD EPYC), summing to 50 s.", "BoltzTraP2, band interpolation and Boltzmann transport, 2 runs (8 atoms, 4 bands): 3 s (67 irreducible k-points) and 3 s (150 irreducible k-points) on 4 vCPUs (AMD EPYC).", "Together these used 14 vCPU-minutes."]}}